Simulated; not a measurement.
{"formula": "BaPd2As2", "space_group": "I4/mmm", "property": "sound speeds, the Debye temperature, and rough estimates of the thermal conductivity", "method": {"name": "Christoffel's equation for sound, starting from the crystal as relaxed in r²SCAN", "program": "VASP 6.6.1", "in_general": "The elastic constants, from strained cells in the ground state's own method, give the speeds and the Debye temperature. Cahill's model gives the conductivity of a glass, and Slack's formula a rough one for the crystal, with no scattering calculated and the anharmonicity guessed from Poisson's ratio. In our test on 51 measured crystals, with r²SCAN's elastic constants, Slack's was typically off by a factor of 2.6, either way. The ground state's own program gives the stresses. Our own scripts fit the elastic constants to them, and apply the published formulas."}, "structure": {"cell": {"a": 4.51, "c": 10.458}, "sites": [["Ba", "2a", 0, 0, 0], ["Pd", "4d", 0, 0.5, 0.25], ["As", "4e", 0, 0, 0.3694]], "relaxed_in": "r²SCAN", "starting_structure": "a calculated one from the Materials Project"}, "values": {"longitudinal_sound_speed_of_a_polycrystal_in_km/s": null, "shear_sound_speed_of_a_polycrystal_in_km/s": null, "Debye_mean_of_the_sound_speeds_in_km/s": null, "highest_sound_speed_in_any_direction_in_km/s": null, "lowest_sound_speed_in_any_direction_in_km/s": null, "acoustic_impedance_of_a_polycrystal_in_MRayl": null, "Debye_temperature_from_the_elastic_constants_in_K": null, "least_lattice_thermal_conductivity_at_300_K_by_Cahill's_model_in_W/(m_K)": null, "lattice_thermal_conductivity_at_300_K_by_Slack's_formula_in_W/(m_K)": null}, "notes_on_the_results": {"notes": ["Sound, from the elastic constants by VASP's r²SCAN: not settled. Two cells with opposite strains lie on average 1.85 meV per atom lower than they would if their stress were linear in the strain, so the stresses give no reliable elastic constants. That happens where a strain of that size tips the atoms towards another arrangement."]}, "run_times": {"this_calculation": ["The learned potential PET-OMat, finite-difference Hessian to precondition DFT's relaxation, 5 runs (5 atoms): 9 to 13 s each on 4 vCPUs, summing to 49 s.", "VASP, r²SCAN relaxation in a fixed cell for the elastic constants, 4 runs (5 atoms, 15×15×15 k-mesh): from 15 min (3 steps) to 2.1 h (10 steps) on 32 vCPUs, summing to 4.3 h.", "VASP, r²SCAN relaxation in a fixed cell for the elastic constants (5 atoms, 15×15×15 k-mesh, 2 steps): 7.1 min on 16 vCPUs (Intel Xeon).", "VASP, r²SCAN single point for the elastic constants (5 atoms, 15×15×15 k-mesh): 4.7 min on 16 vCPUs (AMD EPYC).", "Together these used 142 vCPU-hours."]}}